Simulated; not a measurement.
{"formula": "Co2Ge3S3", "space_group": "R-3", "property": "point defect", "of": {"defect": "Br on S's site", "site": ["S", "18f", 0.0538, 0.4529, 0.1002]}, "method": {"name": "r²SCAN supercell at one k-point, searched from several starting structures in PBEsol, corrected for its size, and set against HSE06's band edges", "program": "VASP 6.6.1, with our DFT code for the band edges and the permittivity, and pydefect 0.10.1 for the correction", "known_error": "Twenty donors' levels were 0.15 eV from measured ones on average, but the seven deeper than 0.1 eV were 0.4 off and the worst 1.4; formation energies were 0.5 eV off for Schottky and Frenkel pairs, nearly all in halides, and a like calculation of neutral oxygen vacancies was 0.8 eV off."}, "notes": ["Br₂ is taken as no richer than at 1000 K and 1 bar, and all else is at 0 K.", "Only the nearest neighbours are listed, so longer bonds may be left out. HSE06 may make the gap of a non-magnetic compound of Co far too wide, as it does pyrite's by over 1 eV, so levels may lie nearer one edge or both than is given. The edges' error also passes into the formation energies of charged states, and of those with a shallow or localised carrier."], "caution": "Some of these results are doubtful; see the notes after them.", "structure": {"cell": {"a": 11.304, "c": 13.877}, "sites": [["Co", "6c", 0, 0, 0.2447], ["Co", "18f", 0.0004, 0.4981, 0.7563], ["Ge", "18f", 0.0109, 0.8376, 0.3396], ["Ge", "18f", 0.0602, 0.4557, 0.6057], ["S", "18f", 0.0189, 0.8381, 0.8345], ["S", "18f", 0.0538, 0.4529, 0.1002]], "relaxed_in": "r²SCAN", "starting_structure": "a calculated one from the Materials Project"}, "values": {"host_band_gap_eV": 1.19, "stable_charges": [1, 0], "further_charges_may_be_stable": true, "transition_levels": [{"charges": "+1/0", "above_valence_band_eV": 1.14, "below_conduction_band_eV": 0.05, "kind": "shallow donor"}], "formation_energy_with_fermi_level_at_valence_band_top_eV": {"+1": 1.21, "0": 2.35}, "formation_energy_with_fermi_level_in_mid_gap_eV": 1.8, "growth_for_these_energies": {"favours_the_defect": "most", "chemical_potentials_from_elements_at_0_K_eV": {"Br": -1.08, "S": -0.97}, "in_equilibrium_with": ["Br₂ gas at 1000 K and 1 bar", "elemental Ge", "solid CoGe (structure by analogy)"]}}, "ground_state": {"method": "r²SCAN", "program": "our DFT code", "energy_above_hull_meV_per_atom": 0, "magnetic_order": "none"}, "notes_on_the_results": {"notes": ["Charges from +1 to −1 were calculated, in a supercell of 64 atoms whose images lie 11.3 Å apart. There, at one mean-value k-point, away from Γ, VASP relaxed eleven defect structures with PBEsol, and then, with r²SCAN, the best at each charge that the defect held. A relaxation stops, often at its first step in the second functional, once it is predicted to gain under 4 meV more in the first or 8 meV in the second, and that gain is counted. One that runs out of steps may have up to 50 meV left. The size correction (after Kumagai and Oba) uses a static permittivity of 22. Of two sites it is on the one that is lowest at a charge of +1, by 0.01 eV in PBEsol. Its other charges were started only there, and on another site its levels may differ.", "Aligned by the mean electrostatic potential, HSE06's valence-band top lies 0.14 eV below r²SCAN's, and its conduction-band bottom 0.33 eV above r²SCAN's, whose gap is 0.72 eV with the supercell's settings. Unless it is said below, a deep level stays put while those edges move, so its depth changes by that edge's shift.", "The level (+1/0) is shallow: no deeper state of its electron was found by a search that began in PBEsol, and a hydrogen-like model with a calculated band mass of 1.7 free-electron masses binds it by roughly 0.048 eV.", "At a charge of +1, it has 2 Co at 2.33 to 2.35 Å and 2 Ge at 2.57 to 2.83 Å, where S had 2 Co at 2.23 to 2.26 Å and 2 Ge at 2.38 to 2.56 Å.", "This method can miss carriers that trap themselves on low-spin Co in its oxides, so it may miss one on Co here, and a shallow level may in truth be deep. At a charge of −1 the extra electrons spread widely from each of the search's usual starting structures that settled in PBEsol, whose conduction band lies too low. So four distorted starting structures were relaxed again at a k-point where that band lies 0.08 eV higher. None gave a settled structure with those electrons localised in the gap. A DX centre isn't ruled out.", "The remaining notes are on the crystal's structure and ground state.", "At its size, the gap in r²SCAN is typically 20 to 40% too narrow, by our tests, and can be under half the real one."]}, "run_times": {"this_property": ["Our DFT code, r²SCAN single point (32 atoms, 3×3×3 k-mesh): 19 s on 4 vCPUs (Intel Xeon 6975P-C).", "Our DFT code, HSE06 single point with band energies (32 atoms, 32 k-points, bands at 1 k-point): 2.2 min on 32 vCPUs (AMD EPYC).", "Our DFT code, HSE06 single point (32 atoms, 32 k-points): 4.6 min on 16 vCPUs (AMD EPYC).", "Our DFT code, r²SCAN single point with band energies (32 atoms, 54 k-points, bands at 4 k-points): 10 s on 16 vCPUs (AMD EPYC).", "Our DFT code, r²SCAN DFPT Γ-point phonons, permittivity and Born charges with their ground state (32 atoms, 54 k-points, further k-points of its own for the field's response): 10 s on one H100 GPU.", "pydefect, finite-size charge corrections, 10 runs: 1 to 2 s each on 4 vCPUs, summing to 19 s.", "Its runs, timed or not, include those on the perfect crystal, and any on an element, but not those behind its hull of competing phases."]}}